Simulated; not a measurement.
{"formula": "PtP2S6", "space_group": "C2", "property": "Seebeck coefficient against doping and temperature", "of": {"carriers": "electrons"}, "method": {"name": "Boltzmann equation at a constant relaxation time, on r²SCAN's bands with spin–orbit coupling and without rVV10", "program": "The DFT code and BoltzTraP2 26.3.1", "known_error": "In our only tests with gaps over 1 eV in r²SCAN, on three oxides and TiCoSb, whose gaps reach 2.2 eV, it fell short of all 14 measured coefficients, typically by a third."}, "notes": ["BoltzTraP2 interpolated the bands from 377 k-points that symmetry leaves distinct, and misses further points near the edges by about 1 meV.", "Each mass is that of one parabolic band with as many electrons and the same conductivity or Seebeck coefficient. Those are of the electrons alone, and count the undoped crystal's own among them.", "The values without an axis are for grains of all orientations side by side. In so low a symmetry the axes are the conductivity's principal ones, which are found anew at each doping and temperature.", "While one sign of carrier conducts, the coefficient depends on how the relaxation time changes with energy, and not on its length. The second set of values has scattering in proportion to the density of states, which in doped crystals missed measurements by more, nearly always falling short, and sometimes had the wrong sign.", "The highest power factor is sought among the dopings of 10¹⁷ to 10²¹ per cm³ that give the coefficient the carriers' own sign, and leave the Fermi level within 0.5 eV of the gap.", "Doping only moves the Fermi level in the static crystal's bands, which is crude at 10²¹ per cm³. Phonon drag and polarons are left out, and whether the crystal can be so doped or so heated isn't calculated.", "The remaining notes are on the crystal's structure and ground state.", "The gap in r²SCAN+rVV10 is typically 20 to 30% too narrow, by our tests."], "caution": "Some of these results are doubtful; see the notes after them.", "values": {"net_doping_per_cm3": [1e+18, 1e+19, 1e+20, 1e+21], "seebeck_coefficient_microvolt_per_K": {"300 K": [-584, -391, -230, -103], "600 K": [-726, -528, -333, -152], "900 K": [-690, -570, -374, -180]}, "seebeck_coefficient_with_scattering_by_density_of_states_microvolt_per_K": {"300 K": [-434, -240, -75, -31], "600 K": [-588, -391, -202, -69], "900 K": [-595, -473, -279, -111]}, "seebeck_coefficient_by_axis_microvolt_per_K": {"best conducting": {"300 K": [-563, -371, -212, -96], "600 K": [-711, -513, -320, -144], "900 K": [-690, -561, -365, -172]}, "second": {"300 K": [-608, -416, -250, -105], "600 K": [-737, -539, -344, -158], "900 K": [-677, -578, -381, -185]}, "third": {"300 K": [-593, -400, -239, -110], "600 K": [-732, -534, -340, -156], "900 K": [-706, -574, -378, -182]}}, "conductivity_over_relaxation_time_1e18_per_ohm_m_s": {"300 K": [0.026, 0.25, 2.3, 17], "600 K": [0.017, 0.17, 1.6, 14], "900 K": [0.014, 0.12, 1.2, 11]}, "conductivity_over_relaxation_time_by_axis_1e18_per_ohm_m_s": {"best conducting": {"300 K": [0.036, 0.35, 3.0, 20], "600 K": [0.02, 0.2, 1.9, 15], "900 K": [0.016, 0.14, 1.4, 12]}, "second": {"300 K": [0.022, 0.22, 2.1, 18], "600 K": [0.017, 0.17, 1.7, 14], "900 K": [0.015, 0.13, 1.3, 12]}, "third": {"300 K": [0.019, 0.18, 1.7, 14], "600 K": [0.013, 0.13, 1.3, 11], "900 K": [0.011, 0.1, 0.98, 8.8]}}, "undoped_seebeck_coefficient_microvolt_per_K": {"600 K": -256, "900 K": -212}, "undoped_seebeck_coefficient_with_scattering_by_density_of_states_microvolt_per_K": {"600 K": -204, "900 K": -165}, "undoped_seebeck_coefficient_by_axis_microvolt_per_K": {"best conducting": {"600 K": -69, "900 K": -112}, "second": {"600 K": -324, "900 K": -258}, "third": {"600 K": -450, "900 K": -303}}, "undoped_conductivity_over_relaxation_time_1e18_per_ohm_m_s": {"600 K": 5.9e-05, "900 K": 0.0058}, "undoped_conductivity_over_relaxation_time_by_axis_1e18_per_ohm_m_s": {"best conducting": {"600 K": 6.8e-05, "900 K": 0.0067}, "second": {"600 K": 6.8e-05, "900 K": 0.0063}, "third": {"600 K": 4.1e-05, "900 K": 0.0043}}, "undoped_carriers_of_each_sign_per_cm3": {"600 K": 2100000000000000.0, "900 K": 2.9e+17}, "fermi_level_above_the_conduction_band_bottom_eV": {"300 K": [-0.09, -0.03, 0.04, 0.13], "600 K": [-0.28, -0.17, -0.04, 0.1], "900 K": [-0.5, -0.32, -0.14, 0.05]}, "conductivity_mass_in_electron_masses": {"300 K": [1.1, 1.1, 1.2, 1.6], "600 K": [1.7, 1.7, 1.7, 2.1], "900 K": [2.3, 2.3, 2.3, 2.6]}, "seebeck_mass_in_electron_masses": {"300 K": [2.0, 2.1, 2.7, 3.7], "600 K": [3.0, 3.0, 3.1, 3.1], "900 K": [2.8, 2.8, 2.8, 2.7]}, "highest_power_factor_over_relaxation_time_1e10_W_per_m_K2_s": {"300 K": 19, "600 K": 32, "900 K": 35}, "doping_at_that_power_factor_per_cm3": {"300 K": 6e+20, "600 K": 7e+20, "900 K": 9e+20}, "seebeck_coefficient_at_that_power_factor_microvolt_per_K": {"300 K": -130, "600 K": -176, "900 K": -189}, "gap_of_these_bands_eV": 1.21}, "structure": {"cell": {"a": 5.784, "b": 10.016, "c": 6.705, "beta": 106.22}, "sites": [["Pt", "2a", 0, 0, 0], ["P", "4c", 0.0548, 0.6667, 0.1679], ["S", "4c", 0.2378, 0.8411, 0.2447], ["S", "4c", 0.2372, 0.1596, 0.2427], ["S", "4c", 0.2398, -0.0002, 0.7568]], "relaxed_in": "r²SCAN+rVV10", "starting_structure": "a calculated one from the Alexandria database"}, "ground_state": {"method": "r²SCAN+rVV10", "program": "dft", "energy_above_hull_meV_per_atom": 8, "magnetic_order": "none"}, "notes_on_the_results": {"notes": ["The undoped crystal's own electrons and holes change the coefficient by 10 μV/K or more up to 10¹⁸ per cm³ at 900 K, and the second set's often at heavier doping and lower temperature too. Those values hang on the gap, and on giving electrons and holes the same relaxation time. r²SCAN usually makes a gap too narrow. HSE06 gives these bands a gap of 1.85 eV.", "The bands have a gap of 1.21 eV, against a gap of 1.27 eV without spin–orbit coupling.", "Within 0.3 eV of their bottom, the conduction bands have minima at a point near k = (0.35, 0.01, −0.25) (2 valleys, in one spin–orbit branch), at a point near k = (0.33, 0, −0.25) (2 valleys, in one spin–orbit branch, 0.05 eV higher), at a point near k = (0.11, 0.64, −0.53) (2 valleys, in one spin–orbit branch, 0.07 eV higher) and at a point near k = (0, 0.67, 0.5) (2 valleys, in one spin–orbit branch, 0.09 eV higher). Here k is in the reciprocal axes of the conventional cell. Valleys with a barrier of under 15 meV between them count as one. Where the coupling parts the spins, a valley that is named for a point may lie beside it.", "The undoped values hang on the gap, and the coefficient above all on the assumption that electrons and holes have the same relaxation time. At 600 K they hold only for a perfect crystal, since a real one's defects can outnumber so few carriers. At 600 K the coefficient can be tens of μV/K off, since the sums count no state over 18 kT from the Fermi level. At 300 K the gap is too wide for the sums to give them."]}, "run_times": {"this_property": ["r²SCAN single point, 2 runs (9 atoms): 7 s (48 k-points) and 19 s (192 k-points) on 4 vCPUs (AMD EPYC).", "r²SCAN single point with band energies, 3 runs (9 atoms, 48 k-points): from 9 s (bands at 10 k-points) to 23 s (bands at 120 k-points) on 4 vCPUs (AMD EPYC), summing to 44 s.", "r²SCAN+SOC single point with band energies, 3 runs (9 atoms, 48 k-points): from 14 s (bands at 58 k-points) to 37 s (bands at 296 k-points) on 16 vCPUs (AMD EPYC), summing to 67 s.", "BoltzTraP2, band interpolation and Boltzmann transport (9 atoms, 14 bands, 377 irreducible k-points): 9 s on 4 vCPUs (AMD EPYC).", "BoltzTraP2, band interpolation and search for valleys (9 atoms, 14 bands, 377 irreducible k-points): 4 s on 4 vCPUs (AMD EPYC).", "Together these used 23 vCPU-minutes."]}}